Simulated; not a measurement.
{"formula": "CsLiPuCl4", "space_group": "P2_1/m", "property": "effective masses", "method": {"name": "r²SCAN+rVV10 without spin–orbit coupling or phonons, as the bare bands' conductivity masses, averaged over each edge's carriers at 300 K", "program": "The DFT code and BoltzTraP2 26.3.1"}, "notes": ["A carrier's mass is the harmonic mean over directions.", "The distance to the next band is the least at one k-point, among the states within 0.1 eV of the edge.", "A density-of-states mass is that of one band with both spins which would hold as many carriers.", "The moments are held in their order, which a real crystal may have lost at 300 K. Another order, even of nearly the same energy, can halve or double a heavy mass.", "Values are capped at 50 mₑ. A heavier mass is only rough, and the interpolation's noise can make it far too light.", "In reality an actinide's 5f bands are much changed by spin–orbit coupling and by correlation, which are left out, so the figures for any edge that is made of them are only a rough guide.", "Coordinates of k are in the reciprocal axes of the conventional cell.", "The remaining notes are on the crystal's structure and ground state.", "A partly filled 5f shell has several states in r²SCAN, and a calculation can end in one that is up to 0.1 eV per atom above the lowest, with another gap and another ranking of the magnetic orders. In our tests, r²SCAN put plutonium's dihalides, Pu₂Cl₅ and Pu₂Br₅ 50 to 150 meV per atom below mixtures of the metal and the trihalide. That is doubtful, since a study of the phase diagram of Pu and PuCl₃ found no lower chloride (Los Alamos report LADC-5728).", "r²SCAN puts the filled 5f levels of plutonium too high and the empty ones too low, so the real gap may be much wider than r²SCAN's, as it was by 1.5 to 2 eV in our tests of three dioxides.", "r²SCAN+rVV10 can choose the wrong magnetic order, or give one to a crystal that really has none."], "caution": "Some of these results are doubtful; see the notes after them.", "values": {"electron_mass_mₑ": 29, "electron_masses_by_direction_mₑ": {"along b": 10, "at 7° from a": "over 50", "at 7° from the normal to the ab plane": "over 50"}, "electron_density_of_states_mass_mₑ": 15, "effective_density_of_conduction_states_at_300_K_per_cm3": 1.4e+21, "conduction_bottom_at": "zone-boundary point k = (0, 0, 0.5)", "distance_to_the_next_conduction_band_of_its_spin_eV": 0.0, "distance_to_the_conduction_bottom_of_the_other_spin_eV": 0.82, "hole_mass_mₑ": "over 50", "hole_masses_by_direction_mₑ": {"at 3° from a": 26, "along b": "over 50", "at 3° from the normal to the ab plane": "over 50"}, "hole_density_of_states_mass_mₑ": 18, "effective_density_of_valence_states_at_300_K_per_cm3": 1.9e+21, "valence_top_at": "zone-boundary point k = (0.5, 0, 0)", "distance_to_the_next_valence_band_of_its_spin_eV": 0.0, "distance_to_the_valence_top_of_the_other_spin_eV": "over 3"}, "structure": {"cell": {"a": 6.078, "b": 6.834, "c": 9.924, "beta": 116.05}, "sites": [["Cs", "2e", 0.185, 0.25, 0.4238], ["Li", "2e", 0.686, 0.25, 0.8003], ["Pu", "2e", 0.3262, 0.25, 0.9657], ["Cl", "2e", 0.888, 0.25, 0.6627], ["Cl", "2e", 0.919, 0.25, 0.0521], ["Cl", "4f", 0.4326, 0.5102, 0.7708]], "relaxed_in": "r²SCAN+rVV10", "starting_structure": "a calculated one from the Alexandria database"}, "ground_state": {"method": "r²SCAN+rVV10", "program": "dft", "energy_above_hull_meV_per_atom": 28, "magnetic_order": "ferromagnetic", "kind_of_order_is_decided_in_this_method": false}, "notes_on_the_results": {"notes": ["The conduction band comes within 0.02 eV of its bottom at the zone-boundary point k = (0.5, 0, −0.5) too.", "Electrons, whose edge lies at the zone-boundary point k = (0, 0, 0.5): 10.2 mₑ along b, 290 at 7° from a and 1000 at 7° from the normal to the ab plane, with a harmonic mean of 29.3. Their band comes within 0.02 eV of that edge at the zone-boundary point k = (0.5, 0, −0.5), where the gap counts as direct. Their density-of-states mass, that of one band with both spins which would hold as many carriers as all their valleys do, is 14.8 mₑ. At the edge's own wavevector, the next band of its spin lies 0.12 eV higher. Among the states within 0.1 eV of the edge, that vertical distance falls to zero. The other spin's edge lies about 0.82 eV higher.", "The valence band comes within 0.02 eV of its top at the zone-boundary point k = (0.5, 0, −0.5) too.", "Holes, whose edge lies at the zone-boundary point k = (0.5, 0, 0): 25.9 mₑ at 3° from a, 120 along b and 140 at 3° from the normal to the ab plane, with a harmonic mean of 55. Their band comes within 0.02 eV of that edge at the zone-boundary point k = (0.5, 0, −0.5), where the gap counts as direct. Their density-of-states mass, that of one band with both spins which would hold as many carriers as all their valleys do, is 18.2 mₑ. At the edge's own wavevector, the next band of its spin lies 0.04 eV lower. Among the states within 0.1 eV of the edge, that vertical distance falls to zero. The other spin's edge lies about 4.30 eV lower.", "HSE06 puts the conduction bottom at Γ, so the electrons' masses may differ from these.", "HSE06 puts the valence top at Γ, so the holes' masses may differ from these.", "The gap of these bands, 0.49 eV, is well under HSE06's, 1.30, so their edges may be other states than the real ones, or have other shapes.", "The interpolation failed our checks on a uniform k-mesh of 144 points, so these masses are from one of 400, with any finer points near the band edges.", "The remaining notes are on the crystal's structure and ground state.", "The ground state's moments on plutonium are the spins alone, without the orbital moments that spin–orbit coupling brings. The real moments on plutonium, and their order, may be quite different, or they may vanish.", "The magnetic order is undecided, since the lowest states are too close to rank with confidence."], "on_the_method": {"known_error": "We have no test on magnets or on bands as narrow as its electrons' and holes', whose masses depend strongly on the functional, and whose real carriers often hop as small polarons."}}, "run_times": {"this_property": ["r²SCAN+rVV10 single point with band energies, 12 runs (14 atoms, 96 k-points, spin-polarised): from 35 s (bands at 123 k-points) to 2.9 min (bands at 320 k-points) on 16 vCPUs, summing to 20 min.", "BoltzTraP2, band interpolation and Boltzmann transport, 2 runs (14 atoms, 9 bands): 4 s (356 irreducible k-points) and 16 s (1,010 irreducible k-points) on 4 vCPUs (AMD EPYC).", "Together these used 5.4 vCPU-hours."]}}